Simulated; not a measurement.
{"formula": "Ca3Au4Zn2", "space_group": "C2/m", "property": "orbital make-up of the electronic states", "method": {"name": "r²SCAN, with Löwdin's projections of the states", "program": "our DFT code", "known_error": "In our tests on 61 crystals, our DFT code and VASP agreed within 0.05 eV on a centre and 1 point on a share nine times in ten, but another choice of orbitals often changes a share by 10 to 60% of itself, and typically moves a centre by 0.1 eV, or by 0.3 for an early metal's d and 0.7 for a metal's p."}, "notes": ["Our DFT code projects the states on free atoms' orbitals, made orthogonal by Löwdin's method, and our own script averages over energy, so counts and shares are approximate.", "A shell's centre is the mean energy of the middle 80% of its filled states, over all its element's atoms, and its marks are the means around their 10% and 90% points. Its count includes its share of the bonds, so a formally empty shell has one too.", "In our tests against measurement (in arXiv:1505.05245 and arXiv:2007.11150), r²SCAN put the d states of Zn and Cd 1.6 to 3.2 eV too high.", "Energies are from the Fermi level, and states are counted down to −12 eV, or −17 for Zn 3d. A shell may have gaps between its marks, so its centre is a mean and needn't be a level. Weight in a distant band can pull a mark far out, and the centre too.", "Densities of states are of both spins, and are converged to about 5%, except beside narrow peaks and in dips. Those at the Fermi level are averaged over about 0.1 eV, so beside a steep edge they take in its tail.", "The empty d shell of Ca is projected on for the shares, and not for the counts.", "The d shell of Ca is wide enough to take in part of the neighbours' states, so its weight at the Fermi level can be too high.", "These states are calculated without spin–orbit coupling, which would split Au 5d."], "caution": "Some of these results are doubtful; see the notes after them.", "values": {"filled_shells": {"Au 5d": {"electrons_per_atom": 9.8, "centre_eV": -4.8, "lower_mark_eV": -5.9, "upper_mark_eV": -3.8}, "Zn 3d": {"electrons_per_atom": 10.0, "centre_eV": -7.54, "lower_mark_eV": -7.7, "upper_mark_eV": -6.8}}, "states_at_the_fermi_level_per_eV_per_atom": 0.47, "mean_states_per_eV_per_atom_in_ranges_from_the_fermi_level": {"−1.5 to 0 eV": 0.31, "−0.3 to 0 eV": 0.4, "0 to 0.3 eV": 0.52, "0 to 1.5 eV": 0.51}, "shares_at_the_fermi_level_percent": {"Ca 3d": 30, "Au 5d": 4, "the rest": 66}, "states_at_the_fermi_level_per_eV_per_atom_of_its_element": {"Ca 3d": 0.42, "Au 5d": 0.047, "Zn 3d": 0.005}}, "structure": {"cell": {"a": 10.801, "b": 4.531, "c": 8.741, "beta": 112.93}, "sites": [["Ca", "2a", 0, 0, 0], ["Ca", "4i", 0.359, 0, 0.3101], ["Au", "4i", 0.0876, 0, 0.4112], ["Au", "4i", 0.281, 0, 0.9264], ["Zn", "4i", 0.3393, 0, 0.6684]], "relaxed_in": "r²SCAN", "starting_structure": "a calculated one from the Open Quantum Materials Database"}, "ground_state": {"method": "r²SCAN", "program": "our DFT code", "energy_above_hull_meV_per_atom": 2, "magnetic_order": "none"}, "notes_on_the_results": {"notes": ["Within 1.5 eV of the Fermi level the density of states, per eV and atom and averaged over about 0.1 eV, is highest (0.56) at +0.40 eV. Within 1.5 eV of the Fermi level it is lowest (0.23) at the lower end of that range.", "The rest of the states lies in shells that aren't named, such as most elements' outer s, or in no orbital, as between the atoms. At the Fermi level it is so large that the named shells are a poor description. Most metals' empty p shells aren't projected on, so their neighbours' counts and shares take in part of that weight."]}, "run_times": {"this_property": ["Our DFT code, r²SCAN single point with density of states, 2 runs (9 atoms, 9×9×9 k-mesh, 17×17×17 k-mesh for the density of states): 86 to 90 s each on 16 vCPUs (AMD EPYC).", "Of these, the runs added for the analysis of the shells (methods run: r²SCAN) used 24 vCPU-minutes.", "Of these, the runs added for the analysis of the Fermi level (methods run: r²SCAN) used 23 vCPU-minutes.", "A calculation may also rest on runs that weren't added for it."]}}